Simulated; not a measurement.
{"material": "amorphous Ge₁₂As₇S₈₁", "family": "selector and phase-change alloys", "design": {"base": "S", "second": "Ge", "second_percent": 12, "third": "As", "third_percent": 7, "fourth": null, "fourth_percent": 0}, "nominal_atomic_percent": {"As": 7.0, "Ge": 12.0, "S": 81.0}, "method": "One cell of this glass, which learned potentials quenched from the melt and DFT then relaxed. One cell's values scatter about the glass's. The melts were cooled under a load, which was chosen to bring six trial glasses near their measured densities. So fast a quench leaves more disorder than a real glass has, and the composition may really crystallise or unmix. VASP then calculated the cells in r²SCAN+rVV10 at one k-point, without spin. A learned potential proposes how the ions follow a strain or a field, and directions in which it slides are pinned. That can leave one cell's modulus a fifth too high. The moduli are Voigt's averages, an upper bound. Neighbours are counted within 0.4 Å of the sum of their covalent radii but not across four-membered rings, and their means are over the atoms. The mean bond length averages each kind of bond's median. The formation energy is from the elements' crystals and molecules, with no correction. The electrons' responses are plain r²SCAN's. The spectrum is of independent electrons on a finer mesh, with the empty bands raised by HSE06's shift. Tauc's line is fitted where α is 100,000 to 400,000 per cm. The index is at 1550 nm, from that spectrum alone. The index leaves out the defects' absorption, below the Tauc gap or under 0.25 eV in r²SCAN. A nearly gapless cell's index can be a fifth from the others'.", "check_against_measurements": {"summary": "Against measurements on chalcogenide films and glasses, this method's mean error, and its root-mean-square error in a change, were: density 3% low and 4% (32 cases, and 1 with no value); Young's modulus 14% low and 20% (32 cases); index 7% high and 11% (18 cases); dielectric constant κ 4% high and 24% (8 cases, and 2 with no value); Tauc gap 22% low and 29% (27 cases). Over amorphous materials of all sorts, they were 1% high and 2% for 50 bond lengths, and 1% high and 13% for 53 coordination numbers. Between like materials the Tauc gap did no better than predicting no change. There were too few cases to judge dielectric constant κ. No formation energy or thermal conductivity was compared.", "properties": {"density": {"bar": "met", "least_change_taken_as_resolved": "10%"}, "Young's modulus": {"bar": "missed, with an error in a change of 20%, against a bar of 13% and 44% for predicting no change", "least_change_taken_as_resolved": "22%"}, "refractive index": {"bar": "missed, with an error in a change of 11%, against a bar of 3.5% and 22% for predicting no change", "least_change_taken_as_resolved": "13%"}, "mean bond length": {"bar": "missed, with an error in a change of 2.7% among films, against a bar of 2% and 22% for predicting no change", "least_change_taken_as_resolved": "4%"}, "mean coordination number": {"bar": "missed, with an error in a change of 13% (15% among films), against a bar of 10% and 69% for predicting no change", "least_change_taken_as_resolved": "17%"}}, "failed": {"Tauc gap, between like materials": "an error in a change of 29%, against a bar of 9% and 24% for predicting no change"}}, "atoms_in_the_cell": {"As": 6, "Ge": 12, "S": 79}, "density_g_per_cm3": 2.444, "youngs_modulus_gpa": 9.578, "mean_coordination": 2.309, "mean_bond_length_angstrom": 2.171, "formation_energy_ev_per_atom": -0.078, "static_dielectric_constant": 5.438, "refractive_index": 2.115, "tauc_gap_ev": 2.572, "bulk_modulus_gpa": 9.096, "shear_modulus_gpa": 3.616, "electronic_dielectric_constant": 4.484, "hse06_gap_between_levels_at_gamma_ev": 2.424, "failures": [], "structure_from_the_learned_potential": {"cubic_cell_side_angstrom": 13.623, "positions_angstrom": {"As": [[6.45, 8.168, 12.497], [1.166, 1.94, 9.765], [0.178, 11.227, 7.224], [10.279, 9.875, 2.132], [7.075, 3.414, 5.88], [9.57, 3.268, 9.215]], "Ge": [[7.047, 9.872, 9.518], [11.877, 7.037, 3.2], [0.93, 7.85, 5.231], [13.174, 7.307, 8.398], [5.74, 1.538, 8.239], [9.631, 13.341, 3.663], [3.607, 2.843, 6.006], [0.968, 4.694, 6.378], [8.294, 1.893, 11.962], [7.571, 13.514, 0.705], [6.782, 11.988, 7.483], [11.2, 3.644, 2.374]], "S": [[2.268, 0.594, 1.582], [2.612, 7.075, 10.364], [3.933, 0.932, 7.113], [2.917, 9.146, 9.955], [12.843, 13.114, 6.305], [5.461, 6.732, 2.661], [8.301, 6.99, 13.119], [7.592, 9.921, 11.673], [5.719, 12.646, 13.384], [5.182, 3.54, 4.622], [3.106, 3.5, 0.103], [2.84, 7.031, 12.454], [0.342, 2.654, 5.714], [11.499, 3.143, 10.505], [2.271, 8.923, 12.953], [10.723, 4.804, 0.529], [3.162, 3.697, 11.662], [1.254, 3.897, 10.935], [9.577, 5.284, 6.494], [9.539, 5.447, 8.542], [10.759, 9.516, 13.531], [2.372, 12.301, 0.876], [7.586, 12.93, 2.856], [9.963, 11.779, 5.263], [11.141, 13.205, 2.014], [9.818, 7.788, 2.815], [5.283, 10.942, 0.73], [13.385, 7.282, 1.509], [1.525, 5.85, 4.538], [12.7, 0.569, 2.913], [1.443, 10.993, 4.255], [1.495, 0.509, 11.586], [12.403, 8.327, 4.983], [7.505, 0.456, 7.406], [9.317, 12.781, 13.068], [6.969, 7.712, 9.026], [11.251, 8.462, 8.024], [5.836, 7.056, 10.597], [7.104, 8.787, 4.676], [6.998, 5.436, 2.178], [3.812, 11.433, 2.102], [10.867, 12.922, 6.733], [2.092, 11.644, 6.077], [12.595, 10.031, 2.268], [5.794, 11.603, 5.526], [7.302, 2.067, 0.313], [11.742, 5.0, 4.053], [1.259, 12.092, 9.022], [12.901, 2.259, 1.798], [12.61, 1.873, 9.271], [2.873, 4.369, 7.478], [11.247, 7.236, 10.955], [3.846, 1.724, 0.803], [10.237, 0.905, 12.436], [8.36, 3.877, 11.025], [7.151, 5.409, 0.137], [0.272, 5.347, 1.096], [13.307, 7.221, 10.655], [5.562, 9.58, 5.756], [13.37, 0.072, 12.439], [7.258, 0.271, 10.799], [9.261, 2.722, 3.045], [12.595, 4.689, 13.262], [1.378, 8.148, 7.429], [6.238, 3.67, 7.998], [9.866, 1.674, 4.724], [3.668, 9.841, 11.717], [0.313, 11.085, 10.56], [10.811, 8.981, 9.973], [8.507, 10.692, 8.06], [7.681, 5.581, 5.747], [2.254, 9.132, 3.985], [12.826, 5.266, 7.574], [6.328, 8.59, 2.769], [5.438, 1.116, 10.417], [12.517, 10.579, 0.252], [5.382, 11.314, 9.093], [1.986, 2.401, 4.515], [12.428, 12.307, 11.114]]}}, "structure_relaxed_by_dft": {"cubic_cell_side_angstrom": 13.784, "positions_angstrom": {"As": [[6.614, 8.271, 12.641], [1.03, 1.945, 9.804], [0.129, 11.401, 7.301], [10.46, 9.987, 2.076], [7.16, 3.43, 6.02], [9.677, 3.28, 9.352]], "Ge": [[7.13, 9.978, 9.608], [12.091, 7.112, 3.203], [0.948, 7.893, 5.321], [13.3, 7.37, 8.462], [5.848, 1.512, 8.401], [9.775, 13.538, 3.739], [3.645, 2.841, 6.17], [0.986, 4.726, 6.465], [8.407, 1.841, 12.144], [7.65, 13.712, 0.817], [6.869, 12.11, 7.557], [11.347, 3.703, 2.401]], "S": [[2.259, 0.702, 1.459], [2.609, 7.222, 10.505], [3.969, 0.96, 7.345], [3.031, 9.294, 10.075], [12.951, 13.255, 6.334], [5.791, 6.973, 2.632], [8.51, 7.091, 13.183], [7.621, 10.089, 11.789], [5.815, 12.804, 13.63], [5.243, 3.5, 4.773], [3.128, 3.512, 13.593], [2.85, 7.186, 12.526], [0.374, 2.675, 5.82], [11.582, 3.068, 10.635], [2.188, 9.068, 13.043], [10.839, 4.909, 0.571], [3.025, 3.761, 11.524], [1.072, 3.92, 10.923], [9.685, 5.275, 6.627], [9.684, 5.457, 8.672], [11.022, 9.56, 13.657], [2.259, 12.524, 0.945], [7.677, 13.191, 2.981], [10.031, 11.952, 5.337], [11.357, 13.369, 2.132], [10.038, 7.917, 2.841], [5.216, 11.137, 0.812], [13.591, 7.349, 1.525], [1.552, 5.885, 4.626], [12.85, 0.674, 3.009], [1.449, 11.057, 4.362], [1.427, 0.529, 11.661], [12.582, 8.37, 5.022], [7.579, 0.442, 7.478], [9.404, 12.923, 13.393], [7.041, 7.795, 9.189], [11.353, 8.464, 8.028], [5.885, 7.207, 10.761], [7.342, 8.941, 4.819], [7.255, 5.613, 2.149], [3.742, 11.686, 2.141], [10.98, 13.077, 6.795], [2.064, 11.778, 6.176], [12.743, 10.146, 2.315], [5.846, 11.701, 5.607], [7.35, 2.09, 0.31], [11.885, 5.076, 4.077], [1.133, 12.323, 9.116], [13.044, 2.332, 1.828], [12.6, 1.727, 9.412], [2.906, 4.42, 7.583], [11.364, 7.343, 11.002], [3.807, 1.7, 0.421], [10.337, 0.861, 12.709], [8.477, 3.838, 11.193], [7.377, 5.53, 0.101], [0.243, 5.403, 1.061], [13.421, 7.384, 10.719], [5.716, 9.668, 5.828], [13.503, 0.059, 12.566], [7.403, 0.209, 10.949], [9.417, 2.742, 3.055], [12.672, 4.818, 13.41], [1.37, 8.22, 7.519], [6.345, 3.658, 8.139], [9.987, 1.738, 4.774], [3.654, 9.981, 11.86], [0.319, 11.231, 10.678], [10.863, 9.023, 9.975], [8.587, 10.78, 8.112], [7.789, 5.609, 5.904], [2.314, 9.215, 4.136], [12.992, 5.29, 7.663], [6.714, 8.793, 2.864], [5.573, 1.03, 10.57], [12.679, 10.774, 0.286], [5.474, 11.437, 9.172], [2.043, 2.366, 4.658], [12.561, 12.341, 11.331]]}}, "run_times": ["melt and quench on a learned NEP in LAMMPS, and an anneal on PET-MAD-S 1.6, 6 runs (97 to 103 atoms): 771 to 1,485 s each on 4 vCPUs (AMD EPYC, Intel Xeon).", "r²SCAN+rVV10 relaxation in VASP, 6 runs (97 to 103 atoms): 323 to 2,595 s each on 16 vCPUs (AMD EPYC, Intel Xeon).", "r²SCAN response to a field in VASP, 3 runs (97 to 102 atoms): 921 to 1,943 s each on 16 vCPUs (AMD EPYC, Intel Xeon).", "r²SCAN+rVV10 force constants in VASP, 3 runs (97 to 102 atoms): 438 to 624 s each on 16 vCPUs (AMD EPYC, Intel Xeon).", "r²SCAN+rVV10 elastic constants in VASP, 5 runs (97 to 103 atoms): 850 to 3,589 s each on 16 vCPUs (AMD EPYC, Intel Xeon).", "HSE06 levels in VASP, 4 runs (97 to 103 atoms): 126 to 1,207 s each on 16 vCPUs (AMD EPYC, Intel Xeon).", "r²SCAN optical spectrum in VASP, 4 runs (97 to 103 atoms): 385 to 1,070 s each on 16 vCPUs (AMD EPYC, Intel Xeon).", "r²SCAN+rVV10 elastic constants in VASP, with no result: 1,065 s on 16 vCPUs (AMD EPYC).", "r²SCAN response to a field in VASP, with no result: 359 s on 16 vCPUs (AMD EPYC)."]}